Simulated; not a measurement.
{"formula": "MgCoBO4", "space_group": "Pnma", "property": "electric field gradients and quadrupole couplings", "method": {"name": "r²SCAN+U (U = 2.3 eV on Co)", "program": "dft", "known_error": "In our tests on 74 crystals, none a known magnet or with a U, 83 quadrupole couplings lay typically 10% from the measured ones, but small ones can be far off, and in four salts with nearly degenerate d orbitals Fe's Mössbauer splittings were mostly 1.6 to 3 times too large."}, "notes": ["The gradients are for atoms at rest. Vzz is the tensor's principal value of largest size. A coupling is the size of eQVzz/h, for the isotope's tabulated quadrupole moment Q (Stone, IAEA, INDC(NDS)-0833, 2021). A site's number counts its element's sites in the structure's order.", "The remaining notes are on the crystal's structure and ground state.", "In a compound of low-spin Fe, Co or Ni without moments, the gap in r²SCAN+U can be too wide as well as too narrow."], "structure": {"cell": {"a": 9.839, "b": 5.68, "c": 4.321}, "sites": [["Mg", "4c", 0.2264, 0.25, 0.4896], ["Co", "4a", 0, 0, 0], ["B", "4c", 0.4141, 0.25, 0.9152], ["O", "4c", 0.0535, 0.25, 0.7422], ["O", "4c", 0.4174, 0.25, 0.2523], ["O", "8d", 0.15, 0.5398, 0.2777]], "relaxed_in": "r²SCAN+U (U = 2.3 eV on Co)", "starting_structure": "a guess, made by putting other elements into another crystal's structure, and relaxing or resizing it with learned potentials"}, "values": {"sites": {"Mg": {"Vzz_1e21_V_per_m2": 1.22, "asymmetry": 0.14, "isotope": "25Mg", "quadrupole_coupling_size_MHz": 5.87, "highest_NQR_line_MHz": 1.75}, "Co": {"Vzz_1e21_V_per_m2": 5.12, "asymmetry": 0.52, "isotope": "59Co", "quadrupole_coupling_size_MHz": 52.0, "highest_NQR_line_MHz": 10.8}, "B": {"Vzz_1e21_V_per_m2": 0.55, "asymmetry": 0.12, "Vzz_axis": "towards a neighbouring O", "isotope": "11B", "quadrupole_coupling_size_MHz": 0.543, "highest_NQR_line_MHz": 0.272}, "O1": {"Vzz_1e21_V_per_m2": -2.86, "asymmetry": 0.07, "isotope": "17O", "quadrupole_coupling_size_MHz": 1.77, "highest_NQR_line_MHz": 0.531}, "O2": {"Vzz_1e21_V_per_m2": -6.9, "asymmetry": 0.73, "isotope": "17O", "quadrupole_coupling_size_MHz": 4.27, "highest_NQR_line_MHz": 1.18}, "O3": {"Vzz_1e21_V_per_m2": -7.81, "asymmetry": 0.38, "isotope": "17O", "quadrupole_coupling_size_MHz": 4.83, "highest_NQR_line_MHz": 1.41}}}, "ground_state": {"method": "r²SCAN+U", "program": "dft", "energy_above_hull_meV_per_atom": 0, "magnetic_order": "none"}, "notes_on_the_results": {"notes": ["Among the atoms of B, Vzz lies along 2 different directions.", "By Löwdin's projections, B's p orbital along the axis of Vzz holds 0.59 electrons, and the two across it 0.62 each on average. These counts move charge from anions to cations, so they compare only between sites with like neighbours, and to about 0.03 electron. In our tests an imbalance of under 0.2 electron followed the gradient poorly."]}, "run_times": {"this_property": ["r²SCAN+U single point with electric field gradients (28 atoms, 168 k-points): 9 s on 16 vCPUs (AMD EPYC).", "r²SCAN+U single point (28 atoms, 168 k-points): 19 s on 16 vCPUs (Intel Xeon).", "Together these used 7.5 vCPU-minutes."]}}